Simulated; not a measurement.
{"formula": "C2H6KNO4S2", "space_group": "P2_1/c", "property": "Bader charges", "method": {"name": "r²SCAN+rVV10, with Bader's analysis of the density", "program": "our DFT code", "known_error": "In our tests on over 100 crystals, our DFT code's and VASP's mean charges of an element differed by 0.01 e in the median, and by about 0.3 e at most, in perchlorates, where our DFT code's match a calculation with all the electrons."}, "notes": ["A Bader charge is not an oxidation state: in a salt it's usually smaller, and in an alloy it also counts how the atoms share the space.", "Our own script averages the atoms' charges, and gives any maximum of the density on a bond between two like atoms of a non-metal or metalloid to those atoms.", "The remaining notes are on the crystal's structure and ground state.", "The gap in r²SCAN+rVV10 is typically 20 to 30% too narrow, by our tests."], "structure": {"cell": {"a": 7.516, "b": 8.372, "c": 11.824, "beta": 107.55}, "sites": [["K", "4e", 0.0675, 0.0228, 0.2893], ["C", "4e", 0.3052, 0.5835, 0.5271], ["C", "4e", 0.408, 0.1656, 0.6046], ["O", "4e", 0.008, 0.7265, 0.3982], ["O", "4e", 0.0543, 0.7041, 0.6127], ["O", "4e", 0.3109, 0.5317, 0.2471], ["O", "4e", 0.4357, 0.1111, 0.3307], ["N", "4e", 0.2353, 0.5969, 0.0269], ["H", "4e", 0.2324, 0.0302, 0.0218], ["H", "4e", 0.2794, 0.2279, 0.6006], ["H", "4e", 0.3577, 0.5964, 0.4513], ["H", "4e", 0.4176, 0.594, 0.6103], ["H", "4e", 0.4348, 0.1644, 0.5191], ["H", "4e", 0.5245, 0.2173, 0.6734], ["S", "4e", 0.1375, 0.7341, 0.518], ["S", "4e", 0.3836, 0.5323, 0.1459]], "relaxed_in": "r²SCAN+rVV10", "starting_structure": "a measured one from the Crystallography Open Database"}, "values": {"mean_charges_e": {"K": 0.9, "C": -0.22, "O": -1.41, "N": -1.79, "H": 0.1, "S": 3.17}, "mean_basin_volumes_Å3": {"K": 20.2, "C": 10.9, "O": 17.9, "N": 16.0, "H": 5.6, "S": 5.5}}, "ground_state": {"method": "r²SCAN+rVV10", "program": "our DFT code", "energy_above_hull_meV_per_atom": 211, "magnetic_order": "none"}, "run_times": {"this_property": ["Our DFT code, r²SCAN+rVV10 single point with Bader charges (64 atoms, 60 k-points): 46 s on 16 vCPUs (Intel Xeon)."]}}